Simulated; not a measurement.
{"conductor": "Al3Sc (L12)", "space_group": "Pm-3m (221)", "shape": "a free-standing (111) film", "atoms_in_the_bare_cut's_repeat": "Al24Sc8", "cover_on_the_upper_face": "N", "nominal_thickness_nm_at_r²SCAN's_lattice": 1.89, "series": ["The (111) films of Al3Sc (L12), with N on the upper face", "Covers on the 1.89 nm (111) film of Al3Sc (L12)"], "about": "The ballistic conductance counts the channels that are open along the current, with the atoms at rest. It's the most that this perfect periodic structure could pass, with ideal contacts, and isn't a resistivity: a real line conducts far less once it's longer than a mean free path, and roughness can scatter its surface's states most.", "method": "Plane-wave PAW DFT in VASP, in r²SCAN, PBEsol and RPBE, at 450 eV, with the datasets N, Al and Sc_sv, about 13 Å of vacuum and no dipole correction. The structure is r²SCAN's, and in PBEsol and RPBE it's scaled evenly to that method's own bulk volume, without being relaxed again. The self-consistent run, which gives the work function, has a Gaussian smearing of 0.06 eV, and k-points that span 60 Å or more. In its fixed potential we took the bands and their slopes at 73 k-points in r²SCAN. Our own script then continued each level linearly across its cell of that mesh, found the chemical potential at 300 K, and averaged the number of open channels over the electrons' energies. The bulk's values are calculated likewise, along the same direction. The nominal thickness is that of a layer that holds the conductor's atoms at the bulk's mean volume for an atom. The adsorption energy is over the bare film and half of a molecule of N2, at 0 K and with no zero-point energy, so a negative one binds. 1 fΩ m² is 10⁻¹⁵ Ω m², and one quantum is 77.5 µS.", "structure_found_by": "It's a flat cut through the crystal. It keeps r²SCAN's bulk lattice along its plane, in the shortest repeat. PBEsol relaxed all its atoms, both as cut and from a shaken start with no symmetry. The shaken one ended no lower, to within 9 meV, so r²SCAN then relaxed the other. Longer repeats and other packings weren't searched, so it needn't be the lowest form, and a real film might reconstruct or break up. One N atom in each repeat was then set on the upper face at 6 places in turn, and the whole film was shaken and relaxed in PBEsol. Those ended up to 0.39 eV apart, and r²SCAN relaxed the lowest, in any symmetry that it nearly had and that cost it no energy. Other coverages, other orders and starts beneath the face weren't tried. The cover has one atom in each repeat of the bare film, or 3.5 per nm². It's perfectly ordered, so it changes the bands but scatters nothing. Its atoms lie 5.8 Å apart, in rows that are 5.0 Å apart and run at 0° to [10-1] and 90° to [1-21]. r²SCAN's relaxation has 0.1 eV of smearing, and k-points that span 40 Å or more. With those it also tried a start with parallel moments and one with mixed signs. No moment of 0.1 μB stayed that lowers the cell by 3 meV, so the final runs start with no spin.", "tests": "Our sums gave free electrons' exact conductance within 1% in one, two and three dimensions, but they can miscount at a node or a small gap, usually upwards, unless the mesh there is very fine. Several metals' bulk conductances are within about 1% of those that a second code, our DFT code, gave by another method, and CoSi's and CuAl2's within 3%. A finer mesh moved most tested bulks' by at most about 1%. In seven films, of Cu, Ru, Mo, NiAl, MoP, CoSi and NbAs, a cutoff of 600 eV, 5 Å more vacuum, denser k-points or a finer mesh for the bands moved r²SCAN's conductance by at most 1.1%, its excess energy by 0.4% and its work function by 0.03 eV (0.7%). ", "lab_check": "The conductance hasn't been checked against measurements. The work functions missed our check, on 24 clean faces of ten elements, in films of 1.5 nm or more, against Derry, Kern and Worth's recommended values (as arXiv:1902.07811 quotes them). On average r²SCAN's were 0.28 eV (5.9%) off, PBEsol's 0.20 eV (4.2%) and RPBE's 0.41 eV (8.7%), mostly too low, where our mark was 5%. Their changes between faces were 38 to 43% off, against a mark of 35%, though about 89% had the right sign.", "results": {"r²SCAN": {"ballistic_conductance_along": {"[10-1]": {"in_quanta_of_2e2_over_h_per_nm_of_width": 8.37, "per_area_of_the_cross_section_per_fOhm_m2": 0.344, "the_bulk's_per_fOhm_m2": 0.571, "over_the_bulk's": 0.601, "over_the_bare_film's": 0.892, "quanta_with_the_chemical_potential_shifted_by_eV": {"-0.2": 9.86, "-0.1": 8.93, "+0.1": 7.55, "+0.2": 7.78}, "conductivity_over_the_bulk's_if_all_states_had_one_lifetime": 0.324}, "[1-21]": {"in_quanta_of_2e2_over_h_per_nm_of_width": 8.32, "per_area_of_the_cross_section_per_fOhm_m2": 0.342, "the_bulk's_per_fOhm_m2": 0.562, "over_the_bulk's": 0.607, "over_the_bare_film's": 0.903, "quanta_with_the_chemical_potential_shifted_by_eV": {"-0.2": 9.61, "-0.1": 8.68, "+0.1": 7.43, "+0.2": 7.61}, "conductivity_over_the_bulk's_if_all_states_had_one_lifetime": 0.316}}, "density_of_states_at_the_chemical_potential_per_eV_and_atom_of_the_conductor": 0.318, "the_bulk's_density_of_states": 0.291, "mean_of_the_two_faces'_work_functions_eV": 4.56, "adsorption_energy_eV_per_atom": -1.42}, "PBEsol": {"lengths_scaled_by": 0.9967, "ballistic_conductance_along": {"[10-1]": {"in_quanta_of_2e2_over_h_per_nm_of_width": 8.39, "per_area_of_the_cross_section_per_fOhm_m2": 0.345, "the_bulk's_per_fOhm_m2": 0.576, "over_the_bulk's": 0.599, "over_the_bare_film's": 0.914, "quanta_with_the_chemical_potential_shifted_by_eV": {"-0.2": 9.94, "-0.1": 8.91, "+0.1": 7.6, "+0.2": 8.13}, "conductivity_over_the_bulk's_if_all_states_had_one_lifetime": 0.323}, "[1-21]": {"in_quanta_of_2e2_over_h_per_nm_of_width": 8.27, "per_area_of_the_cross_section_per_fOhm_m2": 0.341, "the_bulk's_per_fOhm_m2": 0.567, "over_the_bulk's": 0.601, "over_the_bare_film's": 0.918, "quanta_with_the_chemical_potential_shifted_by_eV": {"-0.2": 9.72, "-0.1": 8.65, "+0.1": 7.49, "+0.2": 7.93}, "conductivity_over_the_bulk's_if_all_states_had_one_lifetime": 0.313}}, "density_of_states_at_the_chemical_potential_per_eV_and_atom_of_the_conductor": 0.341, "the_bulk's_density_of_states": 0.31, "mean_of_the_two_faces'_work_functions_eV": 4.54, "adsorption_energy_eV_per_atom": -1.32}, "RPBE": {"lengths_scaled_by": 1.0122, "ballistic_conductance_along": {"[10-1]": {"in_quanta_of_2e2_over_h_per_nm_of_width": 8.46, "per_area_of_the_cross_section_per_fOhm_m2": 0.343, "the_bulk's_per_fOhm_m2": 0.562, "over_the_bulk's": 0.611, "over_the_bare_film's": 0.905, "quanta_with_the_chemical_potential_shifted_by_eV": {"-0.2": 10.0, "-0.1": 9.04, "+0.1": 7.6, "+0.2": 7.97}, "conductivity_over_the_bulk's_if_all_states_had_one_lifetime": 0.339}, "[1-21]": {"in_quanta_of_2e2_over_h_per_nm_of_width": 8.4, "per_area_of_the_cross_section_per_fOhm_m2": 0.341, "the_bulk's_per_fOhm_m2": 0.556, "over_the_bulk's": 0.612, "over_the_bare_film's": 0.915, "quanta_with_the_chemical_potential_shifted_by_eV": {"-0.2": 9.78, "-0.1": 8.84, "+0.1": 7.46, "+0.2": 7.8}, "conductivity_over_the_bulk's_if_all_states_had_one_lifetime": 0.333}}, "density_of_states_at_the_chemical_potential_per_eV_and_atom_of_the_conductor": 0.345, "the_bulk's_density_of_states": 0.328, "mean_of_the_two_faces'_work_functions_eV": 4.38, "adsorption_energy_eV_per_atom": -0.95}}, "agreement_on_the_conductance_per_area": {"[10-1]": {"range_across_methods_as_percent_of_their_mean": 1, "it_is": "below the bulk's in every method"}, "[1-21]": {"range_across_methods_as_percent_of_their_mean": 0, "it_is": "below the bulk's in every method"}}, "inside_the_film": {"about": "In r²SCAN. The shares of the conductance along [10-1] weigh each state by its projections on the atoms' spheres, which favour d orbitals.", "layers": 8, "spacings_of_the_top_layers_in_the_bulk_and_here_A": [[2.359, 2.538], [2.359, 2.381], [2.359, 2.368]], "the_cover": {"atoms_per_nm2": 3.5, "height_over_the_conductor's_highest_atom_A": 0.62, "bonds_within_1.25_times_its_shortest_A": {"Al": [1.82, 1.82], "Sc": [1.98]}, "percent_of_the_conductance": 2.1}, "percent_of_the_conductance_by_layer_from_the_top": [["Al3Sc", 9.7], ["Al3Sc", 12.2], ["Al3Sc", 11.4], ["Al3Sc", 11.5], ["Al3Sc", 10.7], ["Al3Sc", 10.8], ["Al3Sc", 14.4], ["Al3Sc", 17.1]]}, "structure_in_r²SCAN": {"repeat_A": [[5.7793, 0.0, 0.0], [2.8897, 5.005, 0.0]], "currents'_directions": {"[10-1]": [1.0, 0.0, 0.0], "[1-21]": [0.0, -1.0, 0.0]}, "atoms_A": [["Al", 7.257, 4.202, 7.389], ["Al", 5.837, 1.74, 7.378], ["Al", 4.415, 4.204, 7.378], ["Sc", 2.947, 1.714, 7.533], ["Al", 4.416, 2.562, 9.821], ["Al", 2.946, 0.015, 9.821], ["Al", 1.476, 2.562, 9.821], ["Sc", 0.056, 0.045, 9.899], ["Al", 1.504, 0.881, 12.224], ["Al", 2.946, 3.381, 12.226], ["Al", 4.39, 0.88, 12.226], ["Sc", 5.836, 3.382, 12.226], ["Al", 7.283, 4.217, 14.59], ["Al", 5.84, 1.711, 14.586], ["Al", 4.391, 4.221, 14.586], ["Sc", 2.949, 1.715, 14.595], ["Al", 4.399, 2.552, 16.946], ["Al", 2.952, 0.046, 16.952], ["Al", 1.505, 2.553, 16.952], ["Sc", 0.062, 0.048, 16.959], ["Al", 1.496, 0.876, 19.329], ["Al", 2.949, 3.382, 19.324], ["Al", 4.392, 0.881, 19.324], ["Sc", 5.837, 3.383, 19.303], ["Al", 7.279, 4.215, 21.632], ["Al", 5.839, 1.737, 21.743], ["Al", 4.413, 4.207, 21.743], ["Sc", 2.94, 1.71, 21.687], ["Al", 4.401, 2.553, 24.0], ["Al", 2.752, 0.012, 24.432], ["Al", 1.376, 2.395, 24.432], ["Sc", -0.082, -0.035, 24.094], ["N", -1.579, -0.899, 25.053]]}, "run_times": ["r²SCAN relaxation of a bulk crystal, in VASP (4 atoms): 21 s on 16 vCPUs (AMD EPYC).", "r²SCAN bands of a bulk crystal, in VASP (4 atoms): 249 s on 32 vCPUs (Intel Xeon).", "PBEsol relaxation of a bulk crystal, in VASP, 2 runs (4 atoms): 11 to 19 s each on 16 vCPUs (AMD EPYC).", "PBEsol bands of a bulk crystal, in VASP (4 atoms): 132 s on 32 vCPUs (AMD EPYC).", "RPBE relaxation of a bulk crystal, in VASP, 2 runs (4 atoms): 11 to 17 s each on 16 vCPUs (AMD EPYC).", "RPBE bands of a bulk crystal, in VASP (4 atoms): 50 s on 32 vCPUs (AMD EPYC).", "PBEsol relaxation of a film, in VASP, 9 runs (32 to 33 atoms): 198 to 4,577 s each on 32 vCPUs (AMD EPYC, Intel Xeon).", "r²SCAN relaxation of a film, in VASP, 2 runs (32 to 33 atoms): 807 to 3,391 s each on 32 vCPUs (AMD EPYC, Intel Xeon).", "r²SCAN single point of a film, in VASP, 5 runs (32 to 33 atoms): 339 to 3,373 s each on 32 vCPUs (AMD EPYC, Intel Xeon).", "r²SCAN bands of a film, in VASP, 2 runs (32 to 33 atoms): 2,376 to 5,171 s each on 32 vCPUs (AMD EPYC).", "r²SCAN single point of a bulk crystal, in VASP (4 atoms): 198 s on 16 vCPUs (AMD EPYC).", "PBEsol bands of a film, in VASP, 2 runs (32 to 33 atoms): 1,031 to 1,352 s each on 32 vCPUs (AMD EPYC).", "PBEsol single point of a bulk crystal, in VASP (4 atoms): 56 s on 16 vCPUs (AMD EPYC).", "RPBE bands of a film, in VASP, 2 runs (32 to 33 atoms): 1,107 to 2,319 s each on 32 vCPUs (AMD EPYC).", "RPBE single point of a bulk crystal, in VASP (4 atoms): 57 s on 16 vCPUs (Intel Xeon).", "PBEsol relaxation of a film, in VASP, which ended unfinished (33 atoms): 4,797 s on 32 vCPUs (AMD EPYC).", "r²SCAN relaxation of a molecule, in VASP, 2 runs (2 atoms): 21 to 35 s each on 16 vCPUs (AMD EPYC).", "r²SCAN single point of a molecule, in VASP (2 atoms): 20 s on 16 vCPUs (AMD EPYC).", "PBEsol single point of a film, in VASP (32 atoms): 175 s on 32 vCPUs (Intel Xeon).", "PBEsol relaxation of a molecule, in VASP, 2 runs (2 atoms): 8 to 25 s each on 16 vCPUs (AMD EPYC, Intel Xeon).", "PBEsol single point of a molecule, in VASP (2 atoms): 11 s on 16 vCPUs (AMD EPYC).", "RPBE single point of a film, in VASP (32 atoms): 255 s on 32 vCPUs (AMD EPYC).", "RPBE relaxation of a molecule, in VASP, 2 runs (2 atoms): 7 to 18 s each on 16 vCPUs (AMD EPYC, Intel Xeon).", "RPBE single point of a molecule, in VASP (2 atoms): 19 s on 16 vCPUs (AMD EPYC)."]}